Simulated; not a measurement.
{"formula": "CoIr5Al6", "space_group": "Cmmm", "property": "magnetic moments under pressure", "method": {"name": "r²SCAN, from cells of slightly less and more volume with the shape and atoms relaxed, at 0 K", "program": "dft", "known_error": "In our tests of r²SCAN on three strongly magnetic metals, the net moment's fall with pressure was within 12% of the measured one in two of them, but three times too small in YFe₂, and in 29 crystals whose d ln m/d ln V was 1 or more, another meta-GGA found no magnetic order in half, and typically differed by a factor of two in the rest."}, "notes": ["The values leave out spin–orbit coupling.", "The remaining notes are on the crystal's structure and ground state.", "r²SCAN can give a metal moments that are too large, or that the real one lacks, and can choose the wrong order."], "values": {"log_moment_slope_with_log_volume": 1.84, "hydrostatic_bulk_modulus_GPa": 234}, "structure": {"cell": {"a": 4.214, "b": 12.644, "c": 5.928}, "sites": [["Co", "2a", 0, 0, 0], ["Ir", "2d", 0, 0, 0.5], ["Ir", "4i", 0, 0.3339, 0], ["Ir", "4j", 0, 0.3329, 0.5], ["Al", "4l", 0, 0.5, 0.2417], ["Al", "8n", 0, 0.1636, 0.2452]], "relaxed_in": "r²SCAN", "starting_structure": "a calculated one from the Alexandria database"}, "ground_state": {"method": "r²SCAN", "program": "dft", "energy_above_hull_meV_per_atom": 0, "magnetic_order": "ferromagnetic"}, "notes_on_the_results": {"notes": ["With 2% less and more volume (steps of 0.02 in ln V), and the shape and atoms relaxed, in the same magnetic order, the pressure changes by +4.89 and −4.47 GPa, which is a bulk modulus of 234 GPa. Each 1% of volume changes a by 0.34%, b by 0.34% and c by 0.32%.", "The integral of the spin density's size, which is 0.16 μB per atom, changes by −3.77% when squeezed and by +3.60% when stretched, so d ln m/d ln V is 1.84. The net moment changes by −0.033 and +0.031 μB per formula unit."]}, "run_times": {"this_property": ["r²SCAN relaxation in a fixed cell, 8 runs (12 atoms, 540 k-points, spin-polarised): from 16 s (1 step) to 28 s (3 steps) on 16 vCPUs, summing to 3.1 min."]}}